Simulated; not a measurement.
{"formula": "Ba2In4Ga3Bi", "space_group": "P-4m2", "property": "electric field gradients and quadrupole couplings", "method": {"name": "r²SCAN", "program": "dft", "known_error": "In our tests on 74 crystals, 83 quadrupole couplings of various elements lay typically 10% from the measured ones, and within 25% four times in five, though small ones can be far off."}, "notes": ["The gradients are for atoms at rest. Vzz is the tensor's principal value of largest size. A coupling is the size of eQVzz/h, for the isotope's tabulated quadrupole moment Q (Stone, IAEA, INDC(NDS)-0833, 2021, and for Bi arXiv:2503.19488). A site's number counts its element's sites in the structure's order. The gradients are calculated with harder PAW data than usual, which can change the gradients at elements other than Bi by about a tenth.", "Spin–orbit coupling is left out, which can move the gradients at and beside In and Bi. In our tests it moved some heavy elements' by next to nothing, and Bi's in Bi₂Se₃ by over half."], "caution": "Some of these results are doubtful; see the notes after them.", "values": {"sites": {"Ba": {"Vzz_1e21_V_per_m2": -1.78, "asymmetry": 0.86, "isotope": "137Ba", "quadrupole_coupling_size_MHz": 10.2, "highest_NQR_line_MHz": 5.69}, "In1": {"Vzz_1e21_V_per_m2": -8.51, "asymmetry": 0.0, "isotope": "115In", "quadrupole_coupling_size_MHz": 159, "highest_NQR_line_MHz": 26.5}, "In2": {"Vzz_1e21_V_per_m2": -8.71, "asymmetry": 0.0, "isotope": "115In", "quadrupole_coupling_size_MHz": 163, "highest_NQR_line_MHz": 27.1}, "In3": {"Vzz_1e21_V_per_m2": 9.31, "asymmetry": 0.62, "isotope": "115In", "quadrupole_coupling_size_MHz": 174, "highest_NQR_line_MHz": 28.0}, "Ga1": {"Vzz_1e21_V_per_m2": -6.33, "asymmetry": 0.0, "isotope": "69Ga", "quadrupole_coupling_size_MHz": 26.2, "highest_NQR_line_MHz": 13.1}, "Ga2": {"Vzz_1e21_V_per_m2": -0.48, "asymmetry": 0.13, "isotope": "69Ga", "quadrupole_coupling_size_MHz": 1.98, "highest_NQR_line_MHz": 0.992}, "Bi": {"Vzz_1e21_V_per_m2": -38.3, "asymmetry": 0.0, "Vzz_axis": "along c", "isotope": "209Bi", "quadrupole_coupling_size_MHz": 391, "highest_NQR_line_MHz": 65.1}}}, "structure": {"cell": {"a": 5.041, "c": 11.24}, "sites": [["Ba", "2g", 0, 0.5, 0.2452], ["In", "1a", 0, 0, 0], ["In", "1b", 0.5, 0.5, 0], ["In", "2g", 0, 0.5, 0.6397], ["Ga", "1c", 0.5, 0.5, 0.5], ["Ga", "2g", 0, 0.5, 0.8787], ["Bi", "1d", 0, 0, 0.5]], "relaxed_in": "r²SCAN", "starting_structure": "a calculated one from the Alexandria database"}, "ground_state": {"method": "r²SCAN", "program": "dft", "energy_above_hull_meV_per_atom": 80, "magnetic_order": "none"}, "notes_on_the_results": {"notes": ["By Löwdin's projections, Bi's p orbital along the axis of Vzz holds 1.18 electrons, and the two across it 1.00 each on average. These counts move charge from anions to cations, so they compare only between sites with like neighbours, and to about 0.03 electron. In our tests an imbalance of under 0.2 electron followed the gradient poorly.", "At Ba, In1, In2, In3, Ga1 and Ga2, a coarser mesh of k-points may change the gradient by up to a quarter, or by 0.04 × 10²¹ V/m² where it is small.", "Where the asymmetry is near 1, Vzz's sign and axis say little."]}, "run_times": {"this_property": ["r²SCAN single point with electric field gradients, 2 runs (10 atoms, 800 eV cutoff): 47 s (648 k-points) and 88 s (1,280 k-points) on 16 vCPUs (AMD EPYC).", "r²SCAN single point (10 atoms, 294 k-points): 41 s on 4 vCPUs (AMD EPYC).", "Together these used 39 vCPU-minutes."]}}